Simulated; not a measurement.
{"formula": "Ca3LaNi2", "space_group": "C2/m", "property": "one free layer's structure and bands, and the energy to peel it off the crystal", "method": {"name": "r²SCAN+rVV10", "program": "dft", "known_error": "Layers with moments or a Hubbard U are all but untested against measurement, and in our tests of r²SCAN+rVV10 on others its exfoliation energies lay within the wide scatter of measurements for three crystals and 35% under the one measurement for a fourth, and of gapless layers only graphene has been compared, whose work function it put 0.3 eV too low."}, "notes": ["The layer's values leave out spin–orbit coupling.", "r²SCAN can give a metal moments that the real one lacks, so the layer's may be false, and so may the bands that it has with them.", "The layer was relaxed with about 14 Å of vacuum between its images, keeping its symmetry, and wasn't tested for distortions or unstable vibrations. Its cell is converged to about 0.3% by its stress, with any steps made between relaxations in fixed cells.", "The space group and the ground state are the bulk crystal's, as are the sizes of the errors in the later notes, though their warnings about the method hold for the layer too."], "caution": "Some of these results are doubtful; see the notes after them.", "structure": {"free_layer": {"layer_group_in_its_standard_setting": "p2_1/m11", "cell": {"a": 4.141, "b": 11.262, "gamma": 90.0}, "columns": ["element", "x", "y", "height_Å"], "atoms": [["Ca", 0.75, 0.5422, -2.438], ["Ca", 0.75, 0.0853, -2.263], ["Ca", 0.25, 0.8272, -1.552], ["Ca", 0.75, 0.1728, 1.552], ["Ca", 0.25, 0.9147, 2.263], ["Ca", 0.25, 0.4578, 2.438], ["La", 0.25, 0.3171, -0.784], ["La", 0.75, 0.6829, 0.784], ["Ni", 0.25, 0.565, -0.411], ["Ni", 0.25, 0.0533, -0.172], ["Ni", 0.75, 0.9467, 0.172], ["Ni", 0.75, 0.435, 0.411]], "relaxed_in": "r²SCAN+rVV10"}, "bulk_crystal": {"cell": {"a": 17.237, "b": 3.969, "c": 11.872, "beta": 122.38}, "sites": [["Ca", "4i", 0.0877, 0, 0.4418], ["Ca", "4i", 0.0876, 0, 0.9436], ["Ca", "4i", 0.3441, 0, 0.7473], ["La", "4i", 0.3289, 0, 0.2407], ["Ni", "4i", 0.2605, 0, 0.9472], ["Ni", "4i", 0.2632, 0, 0.4584]], "relaxed_in": "r²SCAN+rVV10", "starting_structure": "a calculated one from the Alexandria database"}}, "values": {"exfoliation_energy_meV_per_Å2": 64.2, "exfoliation_energy_meV_per_atom": 252, "exfoliation_energy_from_a_better_stacking_meV_per_Å2": 64.4, "layer_band_gap_eV": 0.0, "layer_states_at_fermi_level_per_eV_per_atom": 0.7, "layer_work_function_eV": 2.94, "layer_magnetic_order": "ferromagnetic", "layer_net_moment_μB_per_formula_unit": 0.57, "layer_thickness_between_outermost_nuclei_Å": 4.88, "layer_strain_when_freed_percent": {"least": -5.1, "greatest": 4.3}, "layer_spacing_in_the_crystal_Å": 7.28, "shortest_contact_between_layers_Å": 3.91}, "ground_state": {"method": "r²SCAN+rVV10", "program": "dft", "energy_above_hull_meV_per_atom": 47, "magnetic_order": "ferrimagnetic", "kind_of_order_is_decided_in_this_method": false}, "notes_on_the_results": {"notes": ["Those differ slightly, which adds to the error of any difference between the runs, and can by itself fail a check.", "By an estimate from runs of rigid layers, the crystal would gain 0.2 meV/Å² by sliding its layers to another stacking.", "The free layer keeps the order of spins that it has within the crystal, though the crystal as a whole is ferrimagnetic, and no other was tried.", "The shortest contact between the crystal's layers is Ca–Ca, which may be partly a chemical bond, unlike those in the van der Waals crystals of our tests.", "The remaining notes are on the crystal's structure and ground state.", "The magnetic order is undecided, since a rougher run with opposed spins, which are slight within the atomic spheres, ended near or below parallel spins and wasn't followed up. DFT often gives a metal weak moments that the real one lacks, so this one's may not be real."]}, "run_times": {"this_property": ["r²SCAN+rVV10 single point, 13 runs (12 atoms, spin-polarised): from 54 s (70 k-points, cell with vacuum) to 17 min (630 k-points) on 16 vCPUs (AMD EPYC), summing to 1.8 h.", "r²SCAN+rVV10 relaxation in a fixed cell, 7 runs (12 atoms, 70 k-points, spin-polarised, cell with vacuum): from 6.0 min (4 steps) to 21 min (5 steps) on 16 vCPUs (AMD EPYC), summing to 80 min.", "r²SCAN+rVV10 single point (12 atoms, 70 k-points, spin-polarised, cell with vacuum): 17 min on 16 vCPUs (AMD EPYC).", "r²SCAN+rVV10 single point with band energies (12 atoms, 70 k-points, bands at 114 k-points, spin-polarised, cell with vacuum): 18 min on 16 vCPUs (AMD EPYC).", "Together these used 59 vCPU-hours."]}}